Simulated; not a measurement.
{"material": "Re7B3", "space_group": "P6_3mc (186)", "method": "Plane-wave PAW DFT in our DFT code, on a perfect, fully ordered crystal, which may really be disordered, or stable only at another pressure or temperature. The main method, r²SCAN, relaxed it at 0 K within its space group, and searched its primitive cell for a lower electronic or magnetic state. Its Fermi surface is in r²SCAN, PBEsol, LAK (the meta-GGA of Lebeda, Aschebrock and Kümmel), HSE06 and r²SCAN with spin–orbit coupling, all from that structure and any moments, with no further search. Spin–orbit coupling is left out unless it's named. The interpolated bands were cut into sheets at a row of energies, for a thermal mean at 295 K, and Chambers's formula was summed over the electrons' semiclassical orbits on them, without magnetic breakdown. Except in any section on phonons, the scattering isn't calculated. Every state is assumed to have either the same mean free path λ or the same relaxation time, whose size then cancels from the weak-field Hall coefficient. In PBEsol and r²SCAN with spin–orbit coupling the sheets are the program's coarser ones, since the run with the usual ones failed. The Hall tensors for assumed scattering in PBEsol and r²SCAN with spin–orbit coupling, at 295 K, and any bands' parts of them, come instead from further runs, in which our own code summed the weak-field limit of Chambers's formula over the sheets' triangles, with no orbits. Those sheets were cut at the usual accuracy, though in PBEsol and r²SCAN with spin–orbit coupling without the program's optional refinement.", "definitions": "The Hall tensor R is that of E = (R B) × J, and is negative for electrons. Its mean is a third of its trace. The Hall density is 1/|eR|, from that mean, and counts the carriers only for a single round pocket. ρλ is the resistivity times an equal path, and its mean is that of the mean conductivity. The Hall mobility is the size of the mean R over the mean resistivity, so in an anisotropic metal it mixes directions. It's left out where the anisotropy is extreme, or puts it above the mobility for every choice of axes. The ballistic conductance is per area of the named plane. x lies along a, y in the plane of a and b, and z at right angles to both.", "tests": "Our tests, as shares of a Hall tensor's largest component (or of 0.5e-10 m³/C, if that is more), for assumed scattering: in the main method, finer meshes and sheets moved about 4,000 metals' tensors at 0 K by a median 0.3%, about one in 100 by over 10%, and the worst by 56%. Our own sum over the triangles stands in for the orbits where the usual sheets failed, where ρλ differs over tenfold between directions, or where the tensors at 0 and 295 K lie very far apart. In PBEsol, VASP with BoltzTraP2 repeated 131 cells of up to 8 atoms within a median 2.5% for equal paths and 5% for equal times, though a tenth were over about 20% off, and the worst 73%. The finer settings moved the mean transverse magnetoresistance at 100 T nm by a median 0.3% of itself and up to 20%, where it's over 0.001%. HSE06's k-mesh is twice as coarse as the others', and neither it nor the phonons' meshes were tested.", "lab_check": "Our Hall coefficients missed their lab check, which was fixed beforehand for equal paths. In 15 nonmagnetic compounds at room temperature, two of them silicides and none an aluminide, the main method's differed from the measured ones by a median 59%, with one sign wrong, and 5 of 14 elements' signs were wrong too. For equal times the compounds' differed by 57%, with no sign wrong. With the phonons' own scattering they differed by 39%, with no sign wrong, in the 14 that gave a value. Most of the measurements are of films or were read off figures, and three doubtful ones were left out. Other studies of three of our worst misses, which we looked for only afterwards, differ from those used by up to tenfold and lie nearer to ours, so these figures may overstate our errors up to twofold.", "series": ["The B–Re system: Hall coefficients", "Crystals in P6_3mc with 6 B and 2+6+6 X in the primitive cell: Hall coefficients"], "doubts": ["Some of these results are doubtful; see the notes after them."], "with_the_phonons'_scattering": "Its phonons weren't calculated, so its stability is unchecked too.", "Hall_coefficient_at_295_K_for_assumed_scattering_1e-10_m3_C": {"r²SCAN": {"equal_mean_free_paths": {"field along a": 0.106, "field along c": -2.02, "mean": -0.603}, "equal_relaxation_times": {"field along a": -0.417, "field along c": -4.24, "mean": -1.69}}, "PBEsol": {"equal_mean_free_paths": {"field along a": 0.463, "field along c": -2.16, "mean": -0.412}, "equal_relaxation_times": {"field along a": 0.006, "field along c": -4.32, "mean": -1.44}}, "LAK": {"equal_mean_free_paths": {"field along a": -0.31, "field along c": -1.95, "mean": -0.855}, "equal_relaxation_times": {"field along a": -0.73, "field along c": -4.08, "mean": -1.84}}, "HSE06": {"equal_mean_free_paths": {"field along a": -0.305, "field along c": -2.01, "mean": -0.873}, "equal_relaxation_times": {"field along a": -0.917, "field along c": -4.65, "mean": -2.16}}, "r²SCAN with spin–orbit coupling": {"equal_mean_free_paths": {"field along a": 0.138, "field along c": -3.11, "mean": -0.944}, "equal_relaxation_times": {"field along a": 0.294, "field along c": -4.36, "mean": -1.26}}}, "its_mean_for_equal_paths": {"sign": "All 5 methods with a value have it negative, though they share that assumption.", "range_across_methods_1e-10_m3_C": 0.532, "as_percent_of_their_mean_size": 72.0}, "from_that_mean": {"r²SCAN": {"sign": "as of electrons", "Hall_density_1e22_per_cm3": 10.3, "Hall_density_per_atom": 1.23, "Hall_mobility_for_each_nm_of_path_cm2_V_s": 0.382}, "PBEsol": {"sign": "as of electrons", "Hall_density_1e22_per_cm3": 15.1, "Hall_density_per_atom": 1.8, "Hall_mobility_for_each_nm_of_path_cm2_V_s": 0.264}, "LAK": {"sign": "as of electrons", "Hall_density_1e22_per_cm3": 7.3, "Hall_density_per_atom": 0.869, "Hall_mobility_for_each_nm_of_path_cm2_V_s": 0.531}, "HSE06": {"sign": "as of electrons", "Hall_density_1e22_per_cm3": 7.15, "Hall_density_per_atom": 0.852, "Hall_mobility_for_each_nm_of_path_cm2_V_s": 0.538}, "r²SCAN with spin–orbit coupling": {"sign": "as of electrons", "Hall_density_1e22_per_cm3": 6.61, "Hall_density_per_atom": 0.787, "Hall_mobility_for_each_nm_of_path_cm2_V_s": 0.56}}, "by_band_in_r²SCAN_for_equal_paths": {"about": "The bands near the Fermi level, upwards in energy, but for those with next to no part. Two that a screw axis sticks together on a face of the zone count as one.", "bands": [{"percent_of_the_conductivity": 6.7, "part_of_the_mean_Hall_coefficient_1e-10_m3_C": 1.51}, {"percent_of_the_conductivity": 44.5, "part_of_the_mean_Hall_coefficient_1e-10_m3_C": 0.794}, {"percent_of_the_conductivity": 48.9, "part_of_the_mean_Hall_coefficient_1e-10_m3_C": -2.91}]}, "magnetoresistance": {"about": "The rise of the resistivity in a field, in % and to no finer than 0.001, for equal paths. It depends only on the field times the path. A mean is over fields and currents along x, y and z. These values have no lab check.", "transverse_mean": {"r²SCAN": {"100 T nm": 2.0, "1000 T nm": 48.0}, "PBEsol": {"100 T nm": 1.9, "1000 T nm": 49.0}, "LAK": {"100 T nm": 1.9, "1000 T nm": 47.0}, "HSE06": {"100 T nm": 1.9, "1000 T nm": 47.0}, "r²SCAN with spin–orbit coupling": {"100 T nm": 2.3, "1000 T nm": 48.0}}, "longitudinal_mean": {"r²SCAN": {"100 T nm": 0.72, "1000 T nm": 14.0}, "PBEsol": {"100 T nm": 0.73, "1000 T nm": 14.0}, "LAK": {"100 T nm": 0.67, "1000 T nm": 13.0}, "HSE06": {"100 T nm": 0.63, "1000 T nm": 13.0}, "r²SCAN with spin–orbit coupling": {"100 T nm": 0.79, "1000 T nm": 14.0}}, "in_r²SCAN_at_100_T_nm": {"field along x": {"current along x": 0.89, "current along y": 2.1, "current along z": 2.2}, "field along y": {"current along x": 2.1, "current along y": 0.89, "current along z": 2.2}, "field along z": {"current along x": 1.5, "current along y": 1.5, "current along z": 0.39}}}, "Fermi_surface": {"r²SCAN": {"rho_lambda_1e-16_ohm_m2": {"along a": 16.8, "along c": 14.1, "mean": 15.8}, "mean_speed_1e5_m_s": 3.22, "ballistic_conductance_1e15_S_m2": {"(0001)": 0.504, "(10-10)": 0.45, "(11-20)": 0.448, "(10-11)": 0.492}}, "PBEsol": {"rho_lambda_1e-16_ohm_m2": {"along a": 16.6, "along c": 13.9, "mean": 15.6}, "mean_speed_1e5_m_s": 3.09, "ballistic_conductance_1e15_S_m2": {"(0001)": 0.51, "(10-10)": 0.455, "(11-20)": 0.454, "(10-11)": 0.498}}, "LAK": {"rho_lambda_1e-16_ohm_m2": {"along a": 17.3, "along c": 14.1, "mean": 16.1}, "mean_speed_1e5_m_s": 3.29, "ballistic_conductance_1e15_S_m2": {"(0001)": 0.499, "(10-10)": 0.441, "(11-20)": 0.437, "(10-11)": 0.486}}, "HSE06": {"rho_lambda_1e-16_ohm_m2": {"along a": 17.6, "along c": 14.1, "mean": 16.2}, "mean_speed_1e5_m_s": 3.85, "ballistic_conductance_1e15_S_m2": {"(0001)": 0.498, "(10-10)": 0.435, "(11-20)": 0.431, "(10-11)": 0.484}}, "r²SCAN with spin–orbit coupling": {"rho_lambda_1e-16_ohm_m2": {"along a": 17.5, "along c": 15.7, "mean": 16.9}, "mean_speed_1e5_m_s": 2.79, "ballistic_conductance_1e15_S_m2": {"(0001)": 0.466, "(10-10)": 0.433, "(11-20)": 0.432, "(10-11)": 0.454}}}, "at_0_K": {"Hall_coefficient_1e-10_m3_C": {"r²SCAN": {"equal_mean_free_paths": {"field along a": -0.365, "field along c": -1.66, "mean": -0.797}, "equal_relaxation_times": {"field along a": -0.773, "field along c": -3.95, "mean": -1.83}}}, "largest_change_of_a_component_with_finer_meshes_and_sheets_in_r²SCAN": {"equal_mean_free_paths": {"1e-10_m3_C": 0.004, "percent_of_the_largest_component": 0.2}, "equal_relaxation_times": {"1e-10_m3_C": 0.012, "percent_of_the_largest_component": 0.3}}}, "copper_calculated_likewise": {"Hall_coefficient_at_295_K_1e-10_m3_C": {"with_the_phonons'_scattering": {"r²SCAN": -0.399, "PBEsol": -0.389, "RPBE": -0.477}, "equal_mean_free_paths": {"r²SCAN": -0.357, "PBEsol": -0.358, "LAK": -0.35, "HSE06": -0.375}, "equal_relaxation_times": {"r²SCAN": -0.452, "PBEsol": -0.453, "LAK": -0.444, "HSE06": -0.472}}, "transverse_magnetoresistance_at_100_T_nm_percent": {"r²SCAN": 0.027, "PBEsol": 0.027, "LAK": 0.027, "HSE06": 0.028}}, "structure_in_r²SCAN": {"conventional_cell": {"lengths_A": [7.4998, 7.4998, 4.8893], "angles_deg": [90.0, 90.0, 120.0]}, "primitive_vectors_A": [[7.4998, 0.0, 0.0], [-3.7499, 6.495, 0.0], [0.0, 0.0, 4.8893]], "fractional_sites": [["Re", 0.3333, 0.6667, 0.0005], ["Re", 0.6667, 0.3333, 0.5005], ["Re", 0.1228, 0.8772, 0.1664], ["Re", 0.1228, 0.2455, 0.1664], ["Re", 0.7545, 0.8772, 0.1664], ["Re", 0.8772, 0.1228, 0.6664], ["Re", 0.8772, 0.7545, 0.6664], ["Re", 0.2455, 0.1228, 0.6664], ["Re", 0.4544, 0.5456, 0.4632], ["Re", 0.4544, 0.9088, 0.4632], ["Re", 0.0912, 0.5456, 0.4632], ["Re", 0.5456, 0.4544, 0.9632], ["Re", 0.5456, 0.0912, 0.9632], ["Re", 0.9088, 0.4544, 0.9632], ["B", 0.1898, 0.8102, 0.7548], ["B", 0.1898, 0.3796, 0.7548], ["B", 0.6204, 0.8102, 0.7548], ["B", 0.8102, 0.1898, 0.2548], ["B", 0.8102, 0.6204, 0.2548], ["B", 0.3796, 0.1898, 0.2548]]}, "notes_on_the_results": {"doubts": ["In HSE06 the program warned of a possible lower state, with a gap or unpaired spins, though true metals can get that warning too. None was searched for.", "For a field along at least one axis, the Hall coefficient's sign depends on the scattering.", "In r²SCAN its bands' parts of the mean Hall coefficient for equal paths nearly cancel, so unequal scattering could change even its sign."]}, "run_times": ["r²SCAN relaxation of the crystal, with a search for lower electronic states, in our DFT code (20 atoms): 159 s on 32 vCPUs (AMD EPYC).", "r²SCAN Fermi sheets at 295 K, with their orbits in a magnetic field, in our DFT code (20 atoms): 477 s on 16 vCPUs (AMD EPYC).", "r²SCAN Fermi sheets at 0 K, with their orbits in a magnetic field, in our DFT code, 2 runs (20 atoms): 68 to 180 s each on 16 vCPUs (Intel Xeon).", "PBEsol Fermi sheets at 295 K, with their orbits in a magnetic field, in our DFT code, in which at least one calculation stopped for want of memory: 146 s on 16 vCPUs (Intel Xeon).", "PBEsol Fermi sheets at 295 K, with their orbits in a magnetic field, in our DFT code (20 atoms): 47 s on 16 vCPUs (Intel Xeon).", "LAK Fermi sheets at 295 K, with their orbits in a magnetic field, in our DFT code (20 atoms): 662 s on 16 vCPUs (Intel Xeon).", "HSE06 Fermi sheets at 295 K, with their orbits in a magnetic field, in our DFT code (20 atoms): 289 s on 16 vCPUs (Intel Xeon).", "r²SCAN with spin–orbit coupling Fermi sheets at 295 K, with their orbits in a magnetic field, in our DFT code, in which at least one calculation stopped for want of memory: 550 s on 16 vCPUs (Intel Xeon).", "r²SCAN with spin–orbit coupling Fermi sheets at 295 K, with their orbits in a magnetic field, in our DFT code (20 atoms): 235 s on 16 vCPUs (Intel Xeon).", "PBEsol Fermi sheets at 295 K, for the sum over their triangles, in our DFT code (20 atoms): 86 s on 16 vCPUs (AMD EPYC).", "r²SCAN with spin–orbit coupling Fermi sheets at 295 K, for the sum over their triangles, in our DFT code (20 atoms): 281 s on 16 vCPUs (Intel Xeon)."]}